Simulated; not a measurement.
{"formula": "ZrSnO4", "space_group": "I4_1/a", "property": "Bader charges", "method": {"name": "r²SCAN, with Bader's analysis of the density", "program": "our DFT code", "known_error": "In our tests on over 100 crystals, our DFT code's and VASP's mean charges of an element differed by 0.01 e in the median, and by about 0.3 e at most, in perchlorates, where our DFT code's match a calculation with all the electrons."}, "notes": ["A Bader charge is not an oxidation state: in a salt it's usually smaller, and in an alloy it also counts how the atoms share the space.", "Our own script averages the atoms' charges, and gives any maximum of the density on a bond between two like atoms of a non-metal or metalloid to those atoms.", "The values leave out spin–orbit coupling.", "The remaining notes are on the crystal's structure and ground state.", "The gap in r²SCAN is typically 20 to 30% too narrow, by our tests."], "caution": "The crystal's structure or ground state is in some doubt; see the notes after the results.", "values": {"mean_charges_e": {"Zr": 2.73, "Sn": 2.55, "O": -1.32}, "mean_basin_volumes_Å3": {"Zr": 9.8, "Sn": 10.4, "O": 12.1}}, "structure": {"origin_choice": 2, "cell": {"a": 5.088, "c": 10.625}, "sites": [["Zr", "4a", 0, 0.25, 0.125], ["Sn", "4b", 0, 0.25, 0.625], ["O", "16f", 0.2078, 0.0178, 0.2833]], "relaxed_in": "r²SCAN", "starting_structure": "a calculated one from the Open Quantum Materials Database"}, "ground_state": {"method": "r²SCAN", "program": "our DFT code", "energy_above_hull_meV_per_atom": 82, "magnetic_order": "none"}, "notes_on_the_results": {"notes": ["The remaining notes are on the crystal's structure and ground state.", "Another structure of this formula, one from Alexandria in space group Cmmm, lies 41 meV per atom below the crystal."]}, "run_times": {"this_property": ["Our DFT code, r²SCAN single point with Bader charges (12 atoms, 288 k-points): 13 s on 4 vCPUs (AMD EPYC)."]}}